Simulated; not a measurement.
{"formula": "Pt5Si", "space_group": "C2/m", "property": "relaxed structure and formation energy", "method": {"name": "r²SCAN", "program": "our DFT code", "known_error": "On alloys and other crystals with few anions or none in our tests, it missed measured formation enthalpies by 0.05 eV per atom and volumes by 1.5% on average. Its competing phases and elements may have used one too. Put on one zero, their energies agreed within 0.13 meV per atom in nine of ten, but about one magnetic run in fifty ended in another state."}, "notes": ["The values with spin–orbit coupling rest on a further run, with no atom moved. All the others leave it out. In our tests on six compounds, our DFT code and VASP differed by 0.01 eV per atom on average in the coupling's effect on the formation energy.", "The hull is built from a list of measured and predicted phases of these elements, in the same method. Most of those were relaxed by a learned potential and then loosely by DFT, which in a few left the potential's cell as it was.", "In our tests the cohesive energies of 22 transition metals missed by 0.4 eV per atom on average, and a compound carries its elements' errors in proportion.", "The states at the Fermi level are averaged over about 0.1 eV.", "A label such as Pt1 counts that element's sites, in the structure's order.", "The formation energy is relative to fcc Pt and diamond Si.", "Our list of phases has no other structure of this formula, so none was compared."], "caution": "Some of these results are doubtful; see the notes after them.", "values": {"formation_energy_eV_per_atom": -0.28, "energy_above_hull_meV_per_atom": 123, "cohesive_energy_eV_per_atom": 5.79, "band_gap_eV": 0.0, "states_at_fermi_level_per_eV_per_atom": 0.68, "unenhanced_sommerfeld_coefficient_mJ_per_K2_per_mol_of_atoms": 1.61, "density_g_per_cm3": 18.3, "volume_Å3_per_atom": 15.17, "magnetic_order": "none", "formation_energy_with_spin_orbit_eV_per_atom": -0.252, "band_gap_with_spin_orbit_eV": 0.0, "states_at_fermi_level_with_spin_orbit_per_eV_per_atom": 0.68, "dimensions_of_bonding": 3, "is_polar": false, "nearest_neighbours_Å": {"Pt–Si": 2.38, "Pt–Pt": 2.72}, "neighbours": {"Pt1": "10 Pt (4 at 2.77, 4 at 2.78 and 2 at 3.17 Å) and 2 Si at 2.81 Å", "Pt2": "2 Si at 2.46 Å (108° apart) and 11 Pt at 2.72 to 3.26 Å", "Pt3": "1 Si at 2.38 Å and 9 Pt at 2.72 to 3.10 Å", "Si": "8 Pt (2 at 2.38, 4 at 2.46 and 2 at 2.81 Å) [distorted cube]"}, "shortest_distances_of_other_pairs_Å": {"Si–Si": 3.97}, "lowest_mixture_of_other_formulas": [{"formula": "Pt5Si2", "space_group": "I4/m", "share_of_atoms": 0.583, "formation_energy_eV_per_atom": -0.69, "structure_is_from": "our own calculations"}, {"formula": "Pt", "share_of_atoms": 0.417}], "energy_above_that_mixture_meV_per_atom": 123}, "structure": {"cell": {"a": 9.167, "b": 3.965, "c": 5.61, "beta": 116.76}, "sites": [["Pt", "2a", 0, 0, 0], ["Pt", "4i", 0.3848, 0, 0.2189], ["Pt", "4i", 0.2902, 0, 0.6848], ["Si", "2c", 0, 0, 0.5]], "relaxed_in": "r²SCAN", "before_relaxation": {"source": "a guess, made by putting other elements into a known structure and scaling its cell", "space_group": "C2/m", "cell": {"a": 8.486, "b": 3.885, "c": 5.499, "beta": 107.31}, "sites": [["Pt", "2a", 0, 0, 0], ["Pt", "4i", 0.3262, 0, 0.1523], ["Pt", "4i", 0.3365, 0, 0.6838], ["Si", "2c", 0, 0, 0.5]]}}, "notes_on_the_results": {"notes": ["DFT reaches this structure both by itself and after a learned potential has taken the relaxation's first steps. No distortion of lower symmetry was looked for, except any that an order of spins or orbitals brings, so the crystal may be unstable against one.", "The crystal's relaxation moved far from the starting structure.", "No lower state came from starting with parallel or opposed spins."]}, "run_times": {"relaxation_and_ground_state": ["The learned potential PET-MAD, first guess at the structure, which DFT may not use (6 atoms): 15 s on 4 vCPUs (Intel Xeon).", "Our DFT code, r²SCAN single point, 12 runs (6 atoms): from 9 s (392 k-points, light settings) to 21 s (392 k-points, spin-polarised, light settings) on 4 vCPUs (AMD EPYC), summing to 3.1 min.", "Our DFT code, r²SCAN single point (12 atoms, 196 k-points, spin-polarised, light settings): 9 s on 16 vCPUs (AMD EPYC).", "Our DFT code, r²SCAN relaxation, 2 runs (6 atoms): 6 s (420 k-points, 6 steps) and 12 s (972 k-points, 4 steps) on 16 vCPUs (AMD EPYC).", "Our DFT code, r²SCAN relaxation, 2 runs (6 atoms): 10 s (200 k-points, 4 steps) and 21 s (192 k-points, 8 steps) on 4 vCPUs (AMD EPYC).", "Our DFT code, r²SCAN single point with band energies (6 atoms, 480 k-points, bands at 614 k-points): 10 s on 16 vCPUs (AMD EPYC).", "Our DFT code, r²SCAN single point with density of states (6 atoms, 240 k-points, 1,920-point k-mesh for the density of states): 6 s on 16 vCPUs (AMD EPYC).", "Our DFT code, r²SCAN+SOC single point with density of states (6 atoms, 240 k-points, 1,920-point k-mesh for the density of states): 22 s on 16 vCPUs (AMD EPYC).", "Together these used 33 vCPU-minutes."]}}